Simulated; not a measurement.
{"formula": "ErNiNpO6", "space_group": "P-31c", "property": "effective masses", "method": {"name": "r²SCAN+U without spin–orbit coupling or phonons, as the bare bands' conductivity masses, averaged over each edge's carriers at 300 K", "program": "Our DFT code and BoltzTraP2 26.3.1"}, "notes": ["A carrier's mass is the harmonic mean over directions.", "The distance to the next band is the least at one k-point, among the states within 0.1 eV of the edge.", "Real 4f levels, which are left out, can lie within the gap, and then take the place of a band edge.", "The moments are held in their order, which a real crystal may have lost at 300 K. Another order, even of nearly the same energy, can halve or double a heavy mass.", "Values are capped at 50 mₑ. A heavier mass is only rough, and the interpolation's noise can make it far too light.", "These masses can depend strongly on the U, and with the same U two codes differed by a quarter in one of our tests. Real carriers in such a crystal may hop as small polarons, which are left out.", "In reality an actinide's 5f bands are much changed by spin–orbit coupling and by correlation, which are left out, so the figures for any edge that is made of them are only a rough guide.", "The remaining notes are on the crystal's structure and ground state.", "Er is calculated as trivalent, with its 4f electrons held in the core, so their moment and levels are left out. Its PAW file is pslibrary's, regenerated with an added f projector that was set by agreement with VASP.", "In our tests on oxides of divalent Mn or Ni, the gap in r²SCAN with a U was mostly too narrow, by up to 1.8 eV.", "With spin–orbit coupling a gap in r²SCAN+U is usually too narrow, so it needn't be nearer the real one than the gap without.", "The ground state's values with spin–orbit coupling are our DFT code's without it, plus the changes that VASP finds in r²SCAN+U, since our DFT code can't add it with our PAW files that hold 4f electrons in the core.", "r²SCAN+U can choose the wrong magnetic order, or give one to a crystal that really has none."], "caution": "Some of these results are doubtful; see the notes after them.", "values": {"electron_mass_mₑ": "over 50", "electron_masses_by_direction_mₑ": {"in the ab plane": "over 50", "along c": "over 50"}, "electron_density_of_states_mass_mₑ": 44, "effective_density_of_conduction_states_at_300_K_per_cm3": 7.2e+21, "conduction_bottom_at": "A", "distance_to_the_next_conduction_band_of_its_spin_eV": 0.02, "hole_mass_mₑ": 17, "hole_masses_by_direction_mₑ": {"in the ab plane": 12, "along c": "over 50"}, "hole_density_of_states_mass_mₑ": 20, "effective_density_of_valence_states_at_300_K_per_cm3": 2.2e+21, "valence_top_at": "M", "distance_to_the_next_valence_band_of_its_spin_eV": 0.07}, "structure": {"cell": {"a": 5.228, "c": 9.783}, "sites": [["Er", "2b", 0, 0, 0], ["Ni", "2c", "1/3", "2/3", 0.25], ["Np", "2d", "2/3", "1/3", 0.25], ["O", "12i", 0.0071, 0.3509, 0.6361]], "relaxed_in": "r²SCAN+U (U = 2.4 eV on Ni)", "starting_structure": "a calculated one from the Alexandria database"}, "ground_state": {"method": "r²SCAN+U", "program": "our DFT code", "energy_above_hull_meV_per_atom": 40, "magnetic_order_without_4f_moments": "antiferromagnetic", "kind_of_order_is_decided_in_this_method": false}, "notes_on_the_results": {"notes": ["Electrons, whose edge lies at A: 310 mₑ in the ab plane and 8400 along c, with a harmonic mean of 460. Their density-of-states mass, with all bands and valleys, is 43.7 mₑ. At the edge's own wavevector, the next band of its spin lies 0.03 eV higher. Among the states within 0.1 eV of the edge, that vertical distance falls to about 0.02 eV.", "Holes, whose edge lies at M: 11.5 mₑ in the ab plane and 390 along c, with a harmonic mean of 17.0. Their density-of-states mass, with all bands and valleys, is 19.5 mₑ. At the edge's own wavevector, the next band of its spin lies 0.24 eV lower. Among the states within 0.1 eV of the edge, that vertical distance falls to about 0.07 eV.", "The gap of these bands, 0.90 eV, is well under HSE06's, 2.52, but HSE06 can overstate the gaps of such compounds, so either may be the nearer.", "The remaining notes are on the crystal's structure and ground state.", "The magnetic order is undecided, since the lowest states are too close to rank with confidence.", "The gap depends on the order: in r²SCAN+U and on the same k-points, another state, with a net moment of 2.0 μB per formula unit, has a gap that is 0.09 eV narrower.", "The ground state's band edges weren't searched for again with spin–orbit coupling, so its gap with that may be too wide."], "on_the_method": {"known_error": "We have no test on magnets or on bands as narrow as its electrons' and holes', whose masses depend strongly on the functional and the U, and whose real carriers often hop as small polarons."}}, "run_times": {"this_property": ["Our DFT code, r²SCAN+U single point with band energies, 4 runs (18 atoms, 196 k-points, spin-polarised): from 24 s (bands at 43 k-points) to 4.0 min (bands at 320 k-points) on 16 vCPUs, summing to 8.2 min.", "BoltzTraP2, band interpolation and Boltzmann transport (18 atoms, 14 bands, 43 irreducible k-points): 7 s on 4 vCPUs (Intel Xeon).", "Together these used 2.2 vCPU-hours."]}}